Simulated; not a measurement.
{"material": "amorphous Y₀.₇Si₀.₃O₁.₆₅ on GaN", "family": "amorphous insulators on GaN and silicon carbide", "design": {"channel": "GaN", "host": "Y", "guest": "Si", "share": 0.3, "nitrogen": 0}, "what": "one periodic stack of amorphous Y₀.₇Si₀.₃O₁.₆₅ and GaN(0001), with two interfaces", "formula": "Ga120Y28H18N120O75Si12", "method": "Quenched from the melt with the learned potential PET-MAD, and partly relaxed in r²SCAN with the channel's inner planes held. The barriers use this stack's line-up, HSE06 edges for the channel, and dielectric-dependent PBE0 edges for the vibrating glass. The channel is two mirrored halves, whose backs are capped with hydrogen and face each other across a gap.", "check_against_measurements": {"summary": "Barriers for holes were compared with 18 photoemission values from three groups, mostly of simple oxides on GaN. A change of insulator within one group's values was 0.63 eV off, against 1.03 eV for predicting no change, but among the metal oxides alone it was hardly better than predicting no change. Barriers for electrons failed the same check (1.6 eV off, no better than no change), and oxynitrides, the interface's own dipole and the other properties are unchecked.", "properties": {"barrier for holes": {"bar": "missed, with an error in a change of 0.63 eV, where 0.5 was allowed and predicting no change gives 1.03", "least_change_taken_as_resolved": "0.65 eV"}}, "failed": {"barrier for electrons": "an error in a change of 1.63 eV, against a bar of 0.50 and 1.60 for predicting no change"}}, "known_limit": "Against 12 measured cases on GaN and SiC, ten of this method's conduction edges were within about 0.8 eV, as often high as low. MgO's was about 3 eV too low, and that of an oxide of Al and Ti 1.5 eV too high. So a change in the barrier for electrons between insulators was no better than predicting none.", "caveats": ["By our own rule, a cell is partly crystallised if its cations' strongest Bragg peak is over half a perfect crystal's. Glassy ones have 0.15 to 0.4 of it, and some lie between.", "The hybrid's gaps of these glasses can miss those of real films by about 2 eV either way. Silica's is 9.9 eV against a measured 8.9 (Afanas'ev and Stesmans, 2000), and MgO's barriers on GaN are 2.3 eV for holes and 0.1 for electrons, against a measured 1.2 and 2.8 (Supardan and colleagues, 2019)."], "quench_ps": 13.8, "partly_crystallised": false, "strongest_bragg_peak_of_the_cations": 0.223, "barriers_ev": {"electrons": 1.812, "holes": 1.586}, "r2scan_gap_at_one_k_point_ev": 2.158, "largest_force_left_ev_angstrom": 0.29, "structure_from_learned_potential": {"lattice_angstrom": [[9.567, 5.524, 0.0], [-9.567, 5.524, 0.0], [0.0, 0.0, 46.439]], "sites_fractional": [["Ga", 0.999, 0.5108, 0.6047], ["Ga", 0.1725, 0.8361, 0.6049], ["Ga", 0.0089, 0.0119, 0.6061], ["Ga", 0.1686, 0.3421, 0.6031], ["Ga", 0.339, 0.6649, 0.6042], ["Ga", 0.3368, 0.1695, 0.6045], ["Ga", 0.5181, 0.5025, 0.6038], ["Ga", 0.673, 0.837, 0.6033], ["Ga", 0.502, 0.9978, 0.6049], ["Ga", 0.6694, 0.3325, 0.605], ["Ga", 0.8421, 0.6831, 0.6052], ["Ga", 0.8369, 0.17, 0.6027], ["N", 0.1718, 0.6685, 0.591], ["N", 0.338, 0.0029, 0.591], ["N", 0.1729, 0.1754, 0.5906], ["N", 0.3448, 0.5017, 0.5909], ["N", 0.5031, 0.8343, 0.5904], ["N", 0.5044, 0.3314, 0.5902], ["N", 0.6753, 0.6738, 0.5892], ["N", 0.8407, 0.0047, 0.5904], ["N", 0.6669, 0.1658, 0.5906], ["N", 0.8311, 0.5069, 0.5913], ["N", 0.0097, 0.8441, 0.5909], ["N", 0.0007, 0.3424, 0.5901], ["Ga", 0.1672, 0.6668, 0.5486], ["Ga", 0.334, 0.0003, 0.5487], ["Ga", 0.1673, 0.1673, 0.5486], ["Ga", 0.3353, 0.5003, 0.5486], ["Ga", 0.5004, 0.8336, 0.5484], ["Ga", 0.5004, 0.3328, 0.5483], ["Ga", 0.6681, 0.6676, 0.5479], ["Ga", 0.8348, 0.0003, 0.5484], ["Ga", 0.6661, 0.1664, 0.5484], ["Ga", 0.8326, 0.501, 0.5488], ["Ga", 0.0012, 0.8349, 0.5488], ["Ga", 0.0, 0.3349, 0.5482], ["N", 0.0, 0.5, 0.5345], ["N", 0.1667, 0.8333, 0.5345], ["N", 0.0, 0.0, 0.5345], ["N", 0.1667, 0.3333, 0.5345], ["N", 0.3333, 0.6667, 0.5345], ["N", 0.3333, 0.1667, 0.5345], ["N", 0.5, 0.5, 0.5345], ["N", 0.6667, 0.8333, 0.5345], ["N", 0.5, 0.0, 0.5345], ["N", 0.6667, 0.3333, 0.5345], ["N", 0.8333, 0.6667, 0.5345], ["N", 0.8333, 0.1667, 0.5345], ["Ga", 0.0, 0.5, 0.4923], ["Ga", 0.1667, 0.8333, 0.4923], ["Ga", 0.0, 0.0, 0.4923], ["Ga", 0.1667, 0.3333, 0.4923], ["Ga", 0.3333, 0.6667, 0.4923], ["Ga", 0.3333, 0.1667, 0.4923], ["Ga", 0.5, 0.5, 0.4923], ["Ga", 0.6667, 0.8333, 0.4923], ["Ga", 0.5, 0.0, 0.4923], ["Ga", 0.6667, 0.3333, 0.4923], ["Ga", 0.8333, 0.6667, 0.4923], ["Ga", 0.8333, 0.1667, 0.4923], ["N", 0.1667, 0.6667, 0.4785], ["N", 0.3333, 1.0, 0.4785], ["N", 0.1667, 0.1667, 0.4785], ["N", 0.3333, 0.5, 0.4785], ["N", 0.5, 0.8333, 0.4785], ["N", 0.5, 0.3333, 0.4785], ["N", 0.6667, 0.6667, 0.4785], ["N", 0.8333, 1.0, 0.4785], ["N", 0.6667, 0.1667, 0.4785], ["N", 0.8333, 0.5, 0.4785], ["N", 0.0, 0.8333, 0.4785], ["N", 1.0, 0.3333, 0.4785], ["Ga", 0.1667, 0.6667, 0.4364], ["Ga", 0.3333, 1.0, 0.4364], ["Ga", 0.1667, 0.1667, 0.4364], ["Ga", 0.3333, 0.5, 0.4364], ["Ga", 0.5, 0.8333, 0.4364], ["Ga", 0.5, 0.3333, 0.4364], ["Ga", 0.6667, 0.6667, 0.4364], ["Ga", 0.8333, 1.0, 0.4364], ["Ga", 0.6667, 0.1667, 0.4364], ["Ga", 0.8333, 0.5, 0.4364], ["Ga", 0.0, 0.8333, 0.4364], ["Ga", 1.0, 0.3333, 0.4364], ["N", 0.0, 0.5, 0.4226], ["N", 0.1667, 0.8333, 0.4226], ["N", 0.0, 0.0, 0.4226], ["N", 0.1667, 0.3333, 0.4226], ["N", 0.3333, 0.6667, 0.4226], ["N", 0.3333, 0.1667, 0.4226], ["N", 0.5, 0.5, 0.4226], ["N", 0.6667, 0.8333, 0.4226], ["N", 0.5, 0.0, 0.4226], ["N", 0.6667, 0.3333, 0.4226], ["N", 0.8333, 0.6667, 0.4226], ["N", 0.8333, 0.1667, 0.4226], ["Ga", 0.0, 0.5, 0.3805], ["Ga", 0.1667, 0.8333, 0.3805], ["Ga", 0.0, 0.0, 0.3805], ["Ga", 0.1667, 0.3333, 0.3805], ["Ga", 0.3333, 0.6667, 0.3805], ["Ga", 0.3333, 0.1667, 0.3805], ["Ga", 0.5, 0.5, 0.3805], ["Ga", 0.6667, 0.8333, 0.3805], ["Ga", 0.5, 0.0, 0.3805], ["Ga", 0.6667, 0.3333, 0.3805], ["Ga", 0.8333, 0.6667, 0.3805], ["Ga", 0.8333, 0.1667, 0.3805], ["N", 0.1667, 0.6667, 0.3667], ["N", 0.3333, 1.0, 0.3667], ["N", 0.1667, 0.1667, 0.3667], ["N", 0.3333, 0.5, 0.3667], ["N", 0.5, 0.8333, 0.3667], ["N", 0.5, 0.3333, 0.3667], ["N", 0.6667, 0.6667, 0.3667], ["N", 0.8333, 1.0, 0.3667], ["N", 0.6667, 0.1667, 0.3667], ["N", 0.8333, 0.5, 0.3667], ["N", 0.0, 0.8333, 0.3667], ["N", 1.0, 0.3333, 0.3667], ["H", 0.3333, 1.0, 0.3447], ["H", 0.1667, 0.1667, 0.3447], ["H", 0.3333, 0.5, 0.3447], ["H", 0.5, 0.8333, 0.3447], ["H", 0.6667, 0.6667, 0.3447], ["H", 0.6667, 0.1667, 0.3447], ["H", 0.8333, 0.5, 0.3447], ["H", 0.0, 0.8333, 0.3447], ["H", 1.0, 0.3333, 0.3447], ["Ga", 0.996, 0.4942, 0.0], ["Ga", 0.1615, 0.8284, 0.0019], ["Ga", 0.9986, 0.996, 0.9998], ["Ga", 0.1679, 0.3327, 0.9994], ["Ga", 0.3358, 0.6681, 0.9984], ["Ga", 0.3279, 0.1618, 0.9985], ["Ga", 0.5018, 0.498, 0.9976], ["Ga", 0.6661, 0.8328, 0.9999], ["Ga", 0.4951, 0.9997, 0.0019], ["Ga", 0.667, 0.3291, 0.0024], ["Ga", 0.828, 0.6615, 0.0021], ["Ga", 0.8335, 0.1628, 0.0011], ["N", 0.1649, 0.6614, 0.0128], ["N", 0.3281, 0.998, 0.0146], ["N", 0.1652, 0.164, 0.0133], ["N", 0.3357, 0.501, 0.0127], ["N", 0.4993, 0.8343, 0.0136], ["N", 0.4965, 0.3279, 0.0124], ["N", 0.6612, 0.6645, 0.0143], ["N", 0.8334, 0.9975, 0.0141], ["N", 0.6645, 0.1612, 0.0148], ["N", 0.8327, 0.4967, 0.0151], ["N", 0.9967, 0.8296, 0.0145], ["N", 0.0012, 0.3315, 0.014], ["Ga", 0.1667, 0.6654, 0.0555], ["Ga", 0.3328, 0.0005, 0.0563], ["Ga", 0.1667, 0.1664, 0.0555], ["Ga", 0.3342, 0.5004, 0.055], ["Ga", 0.5, 0.833, 0.0558], ["Ga", 0.4989, 0.3328, 0.0553], ["Ga", 0.6651, 0.6661, 0.0559], ["Ga", 0.8335, 0.9995, 0.0559], ["Ga", 0.6666, 0.1658, 0.0565], ["Ga", 0.8339, 0.4999, 0.0566], ["Ga", 0.9996, 0.8333, 0.0563], ["Ga", 0.0008, 0.3334, 0.0558], ["N", 0.0, 0.5, 0.0697], ["N", 0.1667, 0.8333, 0.0697], ["N", 0.0, 0.0, 0.0697], ["N", 0.1667, 0.3333, 0.0697], ["N", 0.3333, 0.6667, 0.0697], ["N", 0.3333, 0.1667, 0.0697], ["N", 0.5, 0.5, 0.0697], ["N", 0.6667, 0.8333, 0.0697], ["N", 0.5, 0.0, 0.0697], ["N", 0.6667, 0.3333, 0.0697], ["N", 0.8333, 0.6667, 0.0697], ["N", 0.8333, 0.1667, 0.0697], ["Ga", 0.0, 0.5, 0.1119], ["Ga", 0.1667, 0.8333, 0.1119], ["Ga", 0.0, 0.0, 0.1119], ["Ga", 0.1667, 0.3333, 0.1119], ["Ga", 0.3333, 0.6667, 0.1119], ["Ga", 0.3333, 0.1667, 0.1119], ["Ga", 0.5, 0.5, 0.1119], ["Ga", 0.6667, 0.8333, 0.1119], ["Ga", 0.5, 0.0, 0.1119], ["Ga", 0.6667, 0.3333, 0.1119], ["Ga", 0.8333, 0.6667, 0.1119], ["Ga", 0.8333, 0.1667, 0.1119], ["N", 0.1667, 0.6667, 0.1256], ["N", 0.3333, 1.0, 0.1256], ["N", 0.1667, 0.1667, 0.1256], ["N", 0.3333, 0.5, 0.1256], ["N", 0.5, 0.8333, 0.1256], ["N", 0.5, 0.3333, 0.1256], ["N", 0.6667, 0.6667, 0.1256], ["N", 0.8333, 1.0, 0.1256], ["N", 0.6667, 0.1667, 0.1256], ["N", 0.8333, 0.5, 0.1256], ["N", 0.0, 0.8333, 0.1256], ["N", 1.0, 0.3333, 0.1256], ["Ga", 0.1667, 0.6667, 0.1678], ["Ga", 0.3333, 1.0, 0.1678], ["Ga", 0.1667, 0.1667, 0.1678], ["Ga", 0.3333, 0.5, 0.1678], ["Ga", 0.5, 0.8333, 0.1678], ["Ga", 0.5, 0.3333, 0.1678], ["Ga", 0.6667, 0.6667, 0.1678], ["Ga", 0.8333, 1.0, 0.1678], ["Ga", 0.6667, 0.1667, 0.1678], ["Ga", 0.8333, 0.5, 0.1678], ["Ga", 0.0, 0.8333, 0.1678], ["Ga", 1.0, 0.3333, 0.1678], ["N", 0.0, 0.5, 0.1816], ["N", 0.1667, 0.8333, 0.1816], ["N", 0.0, 0.0, 0.1816], ["N", 0.1667, 0.3333, 0.1816], ["N", 0.3333, 0.6667, 0.1816], ["N", 0.3333, 0.1667, 0.1816], ["N", 0.5, 0.5, 0.1816], ["N", 0.6667, 0.8333, 0.1816], ["N", 0.5, 0.0, 0.1816], ["N", 0.6667, 0.3333, 0.1816], ["N", 0.8333, 0.6667, 0.1816], ["N", 0.8333, 0.1667, 0.1816], ["Ga", 0.0, 0.5, 0.2237], ["Ga", 0.1667, 0.8333, 0.2237], ["Ga", 0.0, 0.0, 0.2237], ["Ga", 0.1667, 0.3333, 0.2237], ["Ga", 0.3333, 0.6667, 0.2237], ["Ga", 0.3333, 0.1667, 0.2237], ["Ga", 0.5, 0.5, 0.2237], ["Ga", 0.6667, 0.8333, 0.2237], ["Ga", 0.5, 0.0, 0.2237], ["Ga", 0.6667, 0.3333, 0.2237], ["Ga", 0.8333, 0.6667, 0.2237], ["Ga", 0.8333, 0.1667, 0.2237], ["N", 0.1667, 0.6667, 0.2375], ["N", 0.3333, 1.0, 0.2375], ["N", 0.1667, 0.1667, 0.2375], ["N", 0.3333, 0.5, 0.2375], ["N", 0.5, 0.8333, 0.2375], ["N", 0.5, 0.3333, 0.2375], ["N", 0.6667, 0.6667, 0.2375], ["N", 0.8333, 1.0, 0.2375], ["N", 0.6667, 0.1667, 0.2375], ["N", 0.8333, 0.5, 0.2375], ["N", 0.0, 0.8333, 0.2375], ["N", 1.0, 0.3333, 0.2375], ["H", 0.3333, 1.0, 0.2595], ["H", 0.1667, 0.1667, 0.2595], ["H", 0.3333, 0.5, 0.2595], ["H", 0.5, 0.8333, 0.2595], ["H", 0.6667, 0.6667, 0.2595], ["H", 0.6667, 0.1667, 0.2595], ["H", 0.8333, 0.5, 0.2595], ["H", 0.0, 0.8333, 0.2595], ["H", 1.0, 0.3333, 0.2595], ["O", 0.4918, 0.1354, 0.7658], ["Y", 0.1165, 0.1599, 0.9299], ["Y", 0.7955, 0.1824, 0.8764], ["O", 0.5259, 0.8086, 0.6946], ["Y", 0.6695, 0.461, 0.9322], ["O", 0.9666, 0.4697, 0.9595], ["O", 0.508, 0.4841, 0.9579], ["Y", 0.4191, 0.521, 0.8321], ["O", 0.352, 0.6549, 0.6441], ["O", 0.096, 0.4592, 0.7553], ["O", 0.8454, 0.2657, 0.809], ["O", 0.9302, 0.7912, 0.7886], ["Si", 0.6257, 0.7974, 0.881], ["O", 0.3584, 0.6868, 0.9587], ["Y", 0.7227, 0.3828, 0.8107], ["O", 0.6267, 0.1114, 0.7021], ["O", 0.1645, 0.6647, 0.7161], ["Y", 0.3711, 0.5836, 0.7644], ["O", 0.2011, 0.8625, 0.8155], ["O", 0.9695, 0.5226, 0.6444], ["O", 0.2176, 0.3446, 0.9], ["O", 0.7952, 0.1626, 0.755], ["Y", 0.0808, 0.4592, 0.823], ["Y", 0.2122, 0.9443, 0.8684], ["O", 0.6198, 0.9392, 0.8888], ["O", 0.436, 0.8024, 0.7568], ["Y", 0.5216, 0.6436, 0.6658], ["Si", 0.0611, 0.4897, 0.7235], ["O", 0.6729, 0.3175, 0.6458], ["O", 0.0058, 0.3612, 0.8692], ["O", 0.3013, 0.1169, 0.9576], ["Si", 0.5335, 0.2918, 0.863], ["O", 0.9317, 0.0924, 0.7895], ["O", 0.5932, 0.7322, 0.8491], ["O", 0.2172, 0.8967, 0.7536], ["O", 0.9021, 0.4384, 0.7108], ["Y", 0.9744, 0.3566, 0.664], ["O", 0.1616, 0.3042, 0.817], ["O", 0.8739, 0.042, 0.8516], ["O", 0.4337, 0.4193, 0.7448], ["O", 0.1853, 0.8364, 0.6446], ["Si", 0.831, 0.3165, 0.9488], ["O", 0.288, 0.5862, 0.8041], ["O", 0.8433, 0.0337, 0.7069], ["O", 0.0674, 0.0022, 0.8906], ["O", 0.7921, 0.8323, 0.8879], ["O", 0.5019, 0.2807, 0.7102], ["Y", 0.6855, 0.2729, 0.7369], ["Si", 0.8047, 0.1316, 0.7893], ["O", 0.3991, 0.4385, 0.6895], ["Y", 0.3306, 0.7993, 0.6711], ["O", 0.2587, 0.5296, 0.8586], ["Si", 0.3105, 0.9787, 0.9479], ["Y", 0.8294, 0.8142, 0.937], ["O", 0.674, 0.8502, 0.9601], ["O", 0.5546, 0.4059, 0.8367], ["O", 0.5341, 0.6927, 0.9076], ["Y", 0.2233, 0.2478, 0.6679], ["Y", 0.0537, 0.8891, 0.67], ["O", 0.175, 0.8356, 0.9616], ["Y", 0.6429, 0.9264, 0.7353], ["Si", 0.1028, 0.1679, 0.7976], ["O", 0.5875, 0.5178, 0.6413], ["Y", 0.0148, 0.187, 0.7317], ["O", 0.346, 0.1773, 0.6449], ["Si", 0.1583, 0.8126, 0.7237], ["Si", 0.5007, 0.431, 0.7136], ["O", 0.9855, 0.8407, 0.843], ["Y", 0.0791, 0.663, 0.925], ["Y", 0.7718, 0.5249, 0.6648], ["O", 0.1296, 0.0454, 0.8089], ["O", 0.1885, 0.3329, 0.9604], ["Y", 0.3861, 0.9227, 0.7846], ["O", 0.1003, 0.3862, 0.7037], ["O", 0.1749, 0.542, 0.9118], ["O", 0.4581, 0.9955, 0.9615], ["O", 0.8621, 0.6313, 0.9121], ["O", 0.5588, 0.3756, 0.8932], ["O", 0.9933, 0.9856, 0.9602], ["Y", 0.8926, 0.6417, 0.865], ["O", 0.8351, 0.184, 0.9619], ["O", 0.8354, 0.1705, 0.6423], ["Y", 0.7061, 0.9997, 0.6698], ["O", 0.2585, 0.9244, 0.6989], ["O", 0.8017, 0.3126, 0.9151], ["O", 0.7453, 0.458, 0.7653], ["O", 0.6751, 0.8289, 0.6426], ["O", 0.8076, 0.6499, 0.9636], ["Y", 0.5037, 0.1572, 0.6699], ["Y", 0.3484, 0.5108, 0.934], ["O", 0.9963, 0.7707, 0.7167], ["O", 0.0437, 0.0444, 0.6456], ["O", 0.1609, 0.1319, 0.7084], ["O", 0.1708, 0.2025, 0.7653], ["O", 0.3034, 0.9352, 0.9146], ["O", 0.7248, 0.8067, 0.7556], ["O", 0.6937, 0.3218, 0.963], ["O", 0.6625, 0.2605, 0.8552], ["O", 0.9143, 0.5286, 0.829], ["O", 0.9121, 0.0927, 0.9067], ["Si", 0.9231, 0.9991, 0.8802], ["O", 0.6623, 0.557, 0.7065], ["Y", 0.8115, 0.6708, 0.7485], ["Y", 0.7248, 0.8224, 0.8041], ["Y", 0.5244, 0.8695, 0.9341], ["O", 0.6608, 0.9865, 0.7963], ["O", 0.3871, 0.1479, 0.8611], ["O", 0.4989, 0.9823, 0.6461], ["Y", 0.3138, 0.1499, 0.743], ["Si", 0.0593, 0.8737, 0.8112], ["O", 0.1486, 0.3565, 0.6423], ["Si", 0.158, 0.4395, 0.8848], ["O", 0.8777, 0.7232, 0.6455], ["O", 0.097, 0.7218, 0.8805], ["O", 0.5468, 0.6221, 0.795]]}, "structure_after_r2scan": {"lattice_angstrom": [[9.567, 5.524, 0.0], [-9.567, 5.524, 0.0], [0.0, 0.0, 46.439]], "sites_fractional": [["Ga", 0.9984, 0.5114, 0.6048], ["Ga", 0.1701, 0.838, 0.6046], ["Ga", 0.0049, 0.0083, 0.6054], ["Ga", 0.166, 0.3401, 0.6031], ["Ga", 0.3348, 0.6646, 0.6038], ["Ga", 0.3334, 0.1695, 0.6043], ["Ga", 0.5152, 0.5006, 0.6041], ["Ga", 0.6672, 0.8324, 0.6038], ["Ga", 0.4991, 0.998, 0.6037], ["Ga", 0.6701, 0.3337, 0.6038], ["Ga", 0.8392, 0.6814, 0.6041], ["Ga", 0.832, 0.1649, 0.6027], ["N", 0.1693, 0.6697, 0.5907], ["N", 0.3357, 0.0039, 0.5905], ["N", 0.1696, 0.1738, 0.5903], ["N", 0.3421, 0.5011, 0.5911], ["N", 0.4999, 0.8334, 0.5901], ["N", 0.503, 0.3309, 0.5901], ["N", 0.6716, 0.6713, 0.5891], ["N", 0.8355, 0.0001, 0.5904], ["N", 0.6655, 0.1655, 0.59], ["N", 0.8313, 0.5073, 0.5907], ["N", 0.0071, 0.8427, 0.5902], ["N", 0.9968, 0.34, 0.5905], ["Ga", 0.1669, 0.6671, 0.5486], ["Ga", 0.3336, 0.0006, 0.5485], ["Ga", 0.1669, 0.1672, 0.5485], ["Ga", 0.3351, 0.5002, 0.5487], ["Ga", 0.5001, 0.8334, 0.5483], ["Ga", 0.5001, 0.3328, 0.5483], ["Ga", 0.6675, 0.6673, 0.5479], ["Ga", 0.8339, 0.9995, 0.5484], ["Ga", 0.6661, 0.1664, 0.5481], ["Ga", 0.8329, 0.5012, 0.5486], ["Ga", 0.001, 0.8348, 0.5485], ["Ga", 0.9994, 0.3346, 0.5484], ["N", 0.0, 0.5, 0.5345], ["N", 0.1667, 0.8333, 0.5345], ["N", 0.0, 0.0, 0.5345], ["N", 0.1667, 0.3333, 0.5345], ["N", 0.3333, 0.6667, 0.5345], ["N", 0.3333, 0.1667, 0.5345], ["N", 0.5, 0.5, 0.5345], ["N", 0.6667, 0.8333, 0.5345], ["N", 0.5, 0.0, 0.5345], ["N", 0.6667, 0.3333, 0.5345], ["N", 0.8333, 0.6667, 0.5345], ["N", 0.8333, 0.1667, 0.5345], ["Ga", 0.0, 0.5, 0.4923], ["Ga", 0.1667, 0.8333, 0.4923], ["Ga", 0.0, 0.0, 0.4923], ["Ga", 0.1667, 0.3333, 0.4923], ["Ga", 0.3333, 0.6667, 0.4923], ["Ga", 0.3333, 0.1667, 0.4923], ["Ga", 0.5, 0.5, 0.4923], ["Ga", 0.6667, 0.8333, 0.4923], ["Ga", 0.5, 0.0, 0.4923], ["Ga", 0.6667, 0.3333, 0.4923], ["Ga", 0.8333, 0.6667, 0.4923], ["Ga", 0.8333, 0.1667, 0.4923], ["N", 0.1667, 0.6667, 0.4785], ["N", 0.3333, 1.0, 0.4785], ["N", 0.1667, 0.1667, 0.4785], ["N", 0.3333, 0.5, 0.4785], ["N", 0.5, 0.8333, 0.4785], ["N", 0.5, 0.3333, 0.4785], ["N", 0.6667, 0.6667, 0.4785], ["N", 0.8333, 1.0, 0.4785], ["N", 0.6667, 0.1667, 0.4785], ["N", 0.8333, 0.5, 0.4785], ["N", 0.0, 0.8333, 0.4785], ["N", 1.0, 0.3333, 0.4785], ["Ga", 0.1667, 0.6667, 0.4364], ["Ga", 0.3333, 1.0, 0.4364], ["Ga", 0.1667, 0.1667, 0.4364], ["Ga", 0.3333, 0.5, 0.4364], ["Ga", 0.5, 0.8333, 0.4364], ["Ga", 0.5, 0.3333, 0.4364], ["Ga", 0.6667, 0.6667, 0.4364], ["Ga", 0.8333, 1.0, 0.4364], ["Ga", 0.6667, 0.1667, 0.4364], ["Ga", 0.8333, 0.5, 0.4364], ["Ga", 0.0, 0.8333, 0.4364], ["Ga", 1.0, 0.3333, 0.4364], ["N", 0.0, 0.5, 0.4226], ["N", 0.1667, 0.8333, 0.4226], ["N", 0.0, 0.0, 0.4226], ["N", 0.1667, 0.3333, 0.4226], ["N", 0.3333, 0.6667, 0.4226], ["N", 0.3333, 0.1667, 0.4226], ["N", 0.5, 0.5, 0.4226], ["N", 0.6667, 0.8333, 0.4226], ["N", 0.5, 0.0, 0.4226], ["N", 0.6667, 0.3333, 0.4226], ["N", 0.8333, 0.6667, 0.4226], ["N", 0.8333, 0.1667, 0.4226], ["Ga", 0.0, 0.5, 0.3805], ["Ga", 0.1667, 0.8333, 0.3805], ["Ga", 0.0, 0.0, 0.3805], ["Ga", 0.1667, 0.3333, 0.3805], ["Ga", 0.3333, 0.6667, 0.3805], ["Ga", 0.3333, 0.1667, 0.3805], ["Ga", 0.5, 0.5, 0.3805], ["Ga", 0.6667, 0.8333, 0.3805], ["Ga", 0.5, 0.0, 0.3805], ["Ga", 0.6667, 0.3333, 0.3805], ["Ga", 0.8333, 0.6667, 0.3805], ["Ga", 0.8333, 0.1667, 0.3805], ["N", 0.1667, 0.6667, 0.3667], ["N", 0.3333, 1.0, 0.3667], ["N", 0.1667, 0.1667, 0.3667], ["N", 0.3333, 0.5, 0.3667], ["N", 0.5, 0.8333, 0.3667], ["N", 0.5, 0.3333, 0.3667], ["N", 0.6667, 0.6667, 0.3667], ["N", 0.8333, 1.0, 0.3667], ["N", 0.6667, 0.1667, 0.3667], ["N", 0.8333, 0.5, 0.3667], ["N", 0.0, 0.8333, 0.3667], ["N", 1.0, 0.3333, 0.3667], ["H", 0.3333, 1.0, 0.3447], ["H", 0.1667, 0.1667, 0.3447], ["H", 0.3333, 0.5, 0.3447], ["H", 0.5, 0.8333, 0.3447], ["H", 0.6667, 0.6667, 0.3447], ["H", 0.6667, 0.1667, 0.3447], ["H", 0.8333, 0.5, 0.3447], ["H", 0.0, 0.8333, 0.3447], ["H", 1.0, 0.3333, 0.3447], ["Ga", 0.9957, 0.4927, 0.9996], ["Ga", 0.1606, 0.828, 0.0021], ["Ga", 0.9998, 0.998, 0.0013], ["Ga", 0.1666, 0.3307, 0.9993], ["Ga", 0.3325, 0.667, 0.9984], ["Ga", 0.3286, 0.1607, 0.9985], ["Ga", 0.5012, 0.4967, 0.9982], ["Ga", 0.6609, 0.8332, 0.0009], ["Ga", 0.4964, 0.9992, 0.0024], ["Ga", 0.6677, 0.329, 0.0008], ["Ga", 0.8273, 0.6649, 1.0], ["Ga", 0.8333, 0.1624, 0.0018], ["N", 0.1629, 0.6605, 0.0129], ["N", 0.3281, 0.9975, 0.0146], ["N", 0.168, 0.1652, 0.0138], ["N", 0.3346, 0.5004, 0.0125], ["N", 0.4945, 0.8318, 0.0144], ["N", 0.4976, 0.3266, 0.0123], ["N", 0.6608, 0.6652, 0.014], ["N", 0.8318, 0.9964, 0.0146], ["N", 0.6649, 0.1629, 0.0148], ["N", 0.8321, 0.4991, 0.0137], ["N", 0.9958, 0.829, 0.0144], ["N", 0.0015, 0.3313, 0.0143], ["Ga", 0.1664, 0.6652, 0.0555], ["Ga", 0.3326, 0.0005, 0.0563], ["Ga", 0.1674, 0.167, 0.0557], ["Ga", 0.334, 0.5004, 0.0549], ["Ga", 0.4991, 0.8326, 0.0561], ["Ga", 0.4992, 0.3324, 0.0552], ["Ga", 0.6655, 0.6662, 0.0557], ["Ga", 0.8331, 0.9994, 0.0562], ["Ga", 0.6666, 0.1664, 0.0565], ["Ga", 0.8337, 0.5005, 0.0558], ["Ga", 0.9989, 0.8325, 0.0562], ["Ga", 0.0011, 0.3336, 0.0559], ["N", 0.0, 0.5, 0.0697], ["N", 0.1667, 0.8333, 0.0697], ["N", 0.0, 0.0, 0.0697], ["N", 0.1667, 0.3333, 0.0697], ["N", 0.3333, 0.6667, 0.0697], ["N", 0.3333, 0.1667, 0.0697], ["N", 0.5, 0.5, 0.0697], ["N", 0.6667, 0.8333, 0.0697], ["N", 0.5, 0.0, 0.0697], ["N", 0.6667, 0.3333, 0.0697], ["N", 0.8333, 0.6667, 0.0697], ["N", 0.8333, 0.1667, 0.0697], ["Ga", 0.0, 0.5, 0.1119], ["Ga", 0.1667, 0.8333, 0.1119], ["Ga", 0.0, 0.0, 0.1119], ["Ga", 0.1667, 0.3333, 0.1119], ["Ga", 0.3333, 0.6667, 0.1119], ["Ga", 0.3333, 0.1667, 0.1119], ["Ga", 0.5, 0.5, 0.1119], ["Ga", 0.6667, 0.8333, 0.1119], ["Ga", 0.5, 0.0, 0.1119], ["Ga", 0.6667, 0.3333, 0.1119], ["Ga", 0.8333, 0.6667, 0.1119], ["Ga", 0.8333, 0.1667, 0.1119], ["N", 0.1667, 0.6667, 0.1256], ["N", 0.3333, 1.0, 0.1256], ["N", 0.1667, 0.1667, 0.1256], ["N", 0.3333, 0.5, 0.1256], ["N", 0.5, 0.8333, 0.1256], ["N", 0.5, 0.3333, 0.1256], ["N", 0.6667, 0.6667, 0.1256], ["N", 0.8333, 1.0, 0.1256], ["N", 0.6667, 0.1667, 0.1256], ["N", 0.8333, 0.5, 0.1256], ["N", 0.0, 0.8333, 0.1256], ["N", 1.0, 0.3333, 0.1256], ["Ga", 0.1667, 0.6667, 0.1678], ["Ga", 0.3333, 1.0, 0.1678], ["Ga", 0.1667, 0.1667, 0.1678], ["Ga", 0.3333, 0.5, 0.1678], ["Ga", 0.5, 0.8333, 0.1678], ["Ga", 0.5, 0.3333, 0.1678], ["Ga", 0.6667, 0.6667, 0.1678], ["Ga", 0.8333, 1.0, 0.1678], ["Ga", 0.6667, 0.1667, 0.1678], ["Ga", 0.8333, 0.5, 0.1678], ["Ga", 0.0, 0.8333, 0.1678], ["Ga", 1.0, 0.3333, 0.1678], ["N", 0.0, 0.5, 0.1816], ["N", 0.1667, 0.8333, 0.1816], ["N", 0.0, 0.0, 0.1816], ["N", 0.1667, 0.3333, 0.1816], ["N", 0.3333, 0.6667, 0.1816], ["N", 0.3333, 0.1667, 0.1816], ["N", 0.5, 0.5, 0.1816], ["N", 0.6667, 0.8333, 0.1816], ["N", 0.5, 0.0, 0.1816], ["N", 0.6667, 0.3333, 0.1816], ["N", 0.8333, 0.6667, 0.1816], ["N", 0.8333, 0.1667, 0.1816], ["Ga", 0.0, 0.5, 0.2237], ["Ga", 0.1667, 0.8333, 0.2237], ["Ga", 0.0, 0.0, 0.2237], ["Ga", 0.1667, 0.3333, 0.2237], ["Ga", 0.3333, 0.6667, 0.2237], ["Ga", 0.3333, 0.1667, 0.2237], ["Ga", 0.5, 0.5, 0.2237], ["Ga", 0.6667, 0.8333, 0.2237], ["Ga", 0.5, 0.0, 0.2237], ["Ga", 0.6667, 0.3333, 0.2237], ["Ga", 0.8333, 0.6667, 0.2237], ["Ga", 0.8333, 0.1667, 0.2237], ["N", 0.1667, 0.6667, 0.2375], ["N", 0.3333, 1.0, 0.2375], ["N", 0.1667, 0.1667, 0.2375], ["N", 0.3333, 0.5, 0.2375], ["N", 0.5, 0.8333, 0.2375], ["N", 0.5, 0.3333, 0.2375], ["N", 0.6667, 0.6667, 0.2375], ["N", 0.8333, 1.0, 0.2375], ["N", 0.6667, 0.1667, 0.2375], ["N", 0.8333, 0.5, 0.2375], ["N", 0.0, 0.8333, 0.2375], ["N", 1.0, 0.3333, 0.2375], ["H", 0.3333, 1.0, 0.2595], ["H", 0.1667, 0.1667, 0.2595], ["H", 0.3333, 0.5, 0.2595], ["H", 0.5, 0.8333, 0.2595], ["H", 0.6667, 0.6667, 0.2595], ["H", 0.6667, 0.1667, 0.2595], ["H", 0.8333, 0.5, 0.2595], ["H", 0.0, 0.8333, 0.2595], ["H", 1.0, 0.3333, 0.2595], ["O", 0.4396, 0.0405, 0.7579], ["Y", 0.1314, 0.1532, 0.93], ["Y", 0.8043, 0.1579, 0.8781], ["O", 0.5039, 0.7917, 0.694], ["Y", 0.6794, 0.4785, 0.9322], ["O", 0.9743, 0.4636, 0.9591], ["O", 0.5065, 0.4782, 0.9588], ["Y", 0.4359, 0.4795, 0.8398], ["O", 0.3353, 0.6526, 0.6437], ["O", 0.0693, 0.3784, 0.7526], ["O", 0.8481, 0.2477, 0.8074], ["O", 0.9034, 0.7828, 0.7964], ["Si", 0.6344, 0.775, 0.8835], ["O", 0.3413, 0.678, 0.9581], ["Y", 0.726, 0.3578, 0.8119], ["O", 0.5921, 0.0872, 0.6992], ["O", 0.1183, 0.5924, 0.7163], ["Y", 0.3291, 0.5243, 0.7698], ["O", 0.1808, 0.8624, 0.818], ["O", 0.9724, 0.5229, 0.6444], ["O", 0.2376, 0.3392, 0.8992], ["O", 0.7608, 0.1203, 0.7549], ["Y", 0.0689, 0.4367, 0.8232], ["Y", 0.222, 0.9342, 0.8692], ["O", 0.6258, 0.917, 0.8894], ["O", 0.4101, 0.7395, 0.7569], ["Y", 0.492, 0.6228, 0.666], ["Si", 0.0287, 0.419, 0.7225], ["O", 0.6834, 0.3234, 0.6444], ["O", 0.0151, 0.3367, 0.8694], ["O", 0.3055, 0.1128, 0.9566], ["Si", 0.5507, 0.2777, 0.8651], ["O", 0.9501, 0.1036, 0.7826], ["O", 0.6016, 0.6993, 0.8526], ["O", 0.1344, 0.7981, 0.7531], ["O", 0.8713, 0.3691, 0.7103], ["Y", 0.9589, 0.3425, 0.6624], ["O", 0.1946, 0.3203, 0.8049], ["O", 0.8834, 0.025, 0.854], ["O", 0.4732, 0.4598, 0.7453], ["O", 0.1817, 0.846, 0.6441], ["Si", 0.8351, 0.3118, 0.9482], ["O", 0.2178, 0.6024, 0.7977], ["O", 0.8085, 0.9858, 0.7082], ["O", 0.0867, 0.9943, 0.8931], ["O", 0.7994, 0.8088, 0.8908], ["O", 0.4513, 0.2399, 0.7126], ["Y", 0.6393, 0.2162, 0.7378], ["Si", 0.8053, 0.1107, 0.7881], ["O", 0.3748, 0.4163, 0.6912], ["Y", 0.3282, 0.8073, 0.6697], ["O", 0.2615, 0.5036, 0.8546], ["Si", 0.3154, 0.973, 0.9486], ["Y", 0.8204, 0.8517, 0.9398], ["O", 0.6544, 0.8599, 0.9616], ["O", 0.5439, 0.3547, 0.8343], ["O", 0.5398, 0.6769, 0.9104], ["Y", 0.1984, 0.2281, 0.6689], ["Y", 0.0363, 0.8776, 0.6706], ["O", 0.176, 0.8348, 0.9619], ["Y", 0.6075, 0.8809, 0.7374], ["Si", 0.1163, 0.1621, 0.7925], ["O", 0.5744, 0.51, 0.642], ["Y", 0.989, 0.1322, 0.7314], ["O", 0.3395, 0.1796, 0.6445], ["Si", 0.0908, 0.7249, 0.7218], ["Si", 0.4771, 0.4021, 0.7141], ["O", 0.9817, 0.8391, 0.8501], ["Y", 0.0976, 0.6559, 0.9256], ["Y", 0.776, 0.528, 0.6652], ["O", 0.1088, 0.0461, 0.8144], ["O", 0.1869, 0.3258, 0.9603], ["Y", 0.2972, 0.8131, 0.7833], ["O", 0.0717, 0.3234, 0.7005], ["O", 0.1909, 0.5362, 0.9084], ["O", 0.4624, 0.993, 0.9626], ["O", 0.885, 0.5952, 0.9137], ["O", 0.6016, 0.4075, 0.888], ["O", 0.0004, 0.9978, 0.9622], ["Y", 0.9009, 0.6249, 0.8683], ["O", 0.8341, 0.1798, 0.963], ["O", 0.8214, 0.1527, 0.6423], ["Y", 0.6884, 0.983, 0.671], ["O", 0.203, 0.8566, 0.7015], ["O", 0.8111, 0.2882, 0.9146], ["O", 0.7125, 0.4087, 0.7662], ["O", 0.6494, 0.8121, 0.6428], ["O", 0.804, 0.6721, 0.9613], ["Y", 0.5076, 0.1706, 0.667], ["Y", 0.3469, 0.5032, 0.9356], ["O", 0.9345, 0.6882, 0.711], ["O", 0.0324, 0.0341, 0.6445], ["O", 0.1192, 0.0667, 0.7039], ["O", 0.1752, 0.1485, 0.7612], ["O", 0.3205, 0.9173, 0.9165], ["O", 0.6981, 0.7659, 0.7575], ["O", 0.7012, 0.3296, 0.9611], ["O", 0.6718, 0.238, 0.8569], ["O", 0.9115, 0.5084, 0.8314], ["O", 0.917, 0.0599, 0.9088], ["Si", 0.936, 0.9714, 0.8805], ["O", 0.6422, 0.5044, 0.7038], ["Y", 0.7433, 0.6044, 0.7469], ["Y", 0.7002, 0.7837, 0.8055], ["Y", 0.5012, 0.8578, 0.9316], ["O", 0.68, 0.9655, 0.8001], ["O", 0.403, 0.1422, 0.8716], ["O", 0.4918, 0.9869, 0.6445], ["Y", 0.2665, 0.0439, 0.7364], ["Si", 0.0384, 0.8739, 0.8167], ["O", 0.1418, 0.3478, 0.6421], ["Si", 0.1704, 0.4255, 0.8831], ["O", 0.8674, 0.7188, 0.6438], ["O", 0.1128, 0.7161, 0.8806], ["O", 0.5015, 0.5831, 0.8011]]}, "definitions": "The barrier for holes is the channel's valence edge less the insulator's, and that for electrons is the insulator's conduction edge less the channel's. By our own rule, the glass's valence edge passes over one filled level for every 20 anions, which in oxides usually puts it 0.2 to 0.7 eV under the highest, and with nitrogen can put it further. Its conduction edge passes over up to as many empty levels that are spread over fewer than ten atoms.", "run_times": ["r²SCAN and HSE06 on the channel's crystal (4 atoms): 11 s on 16 vCPUs (Intel Xeon).", "melt, quench and vibrations of the glass with PET-MAD, 6 runs (106 atoms): 1,943 to 2,225 s each on 4 vCPUs (AMD EPYC).", "r²SCAN relaxation of the glass in the DFT code, 6 runs (106 atoms): 108 to 1,017 s each on 16 vCPUs (AMD EPYC, Intel Xeon).", "levels of the glass in the DFT code, once with HSE06 and twice with dielectric-dependent PBE0, 6 runs (106 atoms): 289 to 596 s each on 16 vCPUs (AMD EPYC, Intel Xeon).", "melt and quench of the insulator on the channel with PET-MAD, 10 runs (283 atoms): 672 to 2,338 s each on 16 vCPUs (AMD EPYC, Intel Xeon).", "r²SCAN relaxation of the stack in the DFT code, 10 runs (373 atoms): 312 to 608 s each on 16 vCPUs (AMD EPYC, Intel Xeon)."]}